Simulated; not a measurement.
{"formula": "NiPt8", "space_group": "I4/mmm", "property": "magnetocrystalline anisotropy and orbital moments", "method": {"name": "r²SCAN with spin–orbit coupling, in the projected form, by second variation, summed by tetrahedra", "program": "dft", "known_error": "On 20 ferromagnetic metals in our tests, given their measured structures and orders, it had the measured easy direction for 16 and the anisotropy constant within a factor of two for 10, but another order can reverse its sign. r²SCAN has no unique form for spins that can tilt. On 60 random magnets with small cells, in the DFT code but with smearing, older PAW data and coarser k-meshes, the spin–orbit part in its multicollinear form, which we trust less, differed from the projected form's by a median of 21%, and had the other sign for 6. In the projected form, second variation came within 10% of self-consistent runs for 56 of the 58 of those that had both."}, "notes": ["With so heavy an element, second variation can be a third off a self-consistent result.", "The anisotropy is for 0 K, and includes the dipolar energy. We haven't tested the orbital moments against measurements.", "An element's sites are numbered as they come in the structure.", "The remaining notes are on the crystal's structure and ground state.", "Another structure of this formula, one from OQMD in space group I4/mmm too but with its atoms arranged differently, lies 29 meV per atom below the crystal.", "r²SCAN can give a metal moments that are too large, or that the real one lacks, and can choose the wrong order."], "caution": "The crystal's structure or ground state is in some doubt; see the notes after the results.", "values": {"anisotropy_constant_MJ_per_m3": 2.55, "anisotropy_energy_meV_per_magnetic_atom": 2.2, "easy_axis": "c", "hard_axis": "[1 −1 0]", "direction_is_clear_of_the_k_point_error": true, "orbital_moments_μB": {"spins along c": {"Ni": 0.008, "Pt1": 0.056, "Pt2": 0.009}, "spins along [110]": {"Ni": 0.01, "Pt1": 0.045, "Pt2": 0.008}}}, "structure": {"cell": {"a": 10.021, "c": 2.707}, "sites": [["Ni", "2a", 0, 0, 0], ["Pt", "8h", 0.3407, 0.3407, 0], ["Pt", "8i", 0.3313, 0, 0]], "relaxed_in": "r²SCAN", "starting_structure": "a calculated one from the Alexandria database"}, "ground_state": {"method": "r²SCAN", "program": "dft", "energy_above_hull_meV_per_atom": 30, "magnetic_order": "antiferromagnetic"}, "notes_on_the_results": {"notes": ["In the calculated order, spins are parallel out to 5.41 Å, and opposed in half of the Ni–Ni pairs at 7.21 Å and in none at 8.12 Å. The real crystal's pattern can be another.", "Spin–orbit coupling is added to the collinear state by second variation. In r²SCAN the spin moments within atomic spheres are Ni ±1.20, Pt1 ±0.16 μB.", "The easiest direction is c. Spins along [110] cost 2.16 meV per magnetic atom more, and along [1 −1 0], the hardest, 3.02. The barrier between the first two is K = 2.55 MJ/m³, to within about 0.13 from the k-points and how they are summed. The order has less symmetry than the crystal, and this is for the domain whose spins are reversed by the shortest step along [1 −1 1] and kept by that along [111].", "In meV per magnetic atom, the energy along [110] less that along c is made of +2.10 from spin–orbit coupling in second variation with smearing, +0.05 from removing the smearing and +0.01 from the dipolar fields between the atoms (without a sample's shape). Half the change in each element's spin–orbit energy is Ni +0.11, Pt +1.03. That splits what two elements cause together equally between them, and would add up to the first part if second order were exact. Here the shares add up to +1.14, which is far from it, so they are at best a rough guide to which element causes the anisotropy.", "Orbital moments are means over a site's atoms, projected on orthogonalised (Löwdin) atomic orbitals, in second variation, and positive where parallel to the atom's spin.", "The dipolar part is summed over the spin density of the run without spin–orbit coupling. It leaves out each atom's field on itself, taking an atom to be all the points that lie nearest to it.", "In its projected form, r²SCAN sees the spin density only along the direction that is being tested, so a tilt of the spins away from that direction has no exchange field.", "The finest k-mesh has 1,280 points. The directions' energies are summed on it by tetrahedra, which have no smearing but converge more slowly with the k-mesh. The density, the spin and orbital moments and the elements' shares have a Gaussian smearing of 0.1 eV. The PAW data and the cutoff, of 627 eV, are the defaults of the DFT code.", "The remaining notes are on the crystal's structure and ground state.", "In its magnetic order, a distortion shifts atoms by up to 0.02 Å, which is averaged out in the structure that is given."]}, "run_times": {"this_property": ["r²SCAN single point (18 atoms, 160 k-points, spin-polarised): 24 s on 8 vCPUs (Intel Xeon).", "NumPy and SciPy, dipolar sum over the spin density: 5 s on 8 vCPUs (Intel Xeon).", "r²SCAN single point with force-theorem magnetic anisotropy, continued from the converged state (18 atoms, 160 k-points, 1,280-point k-mesh for the non-self-consistent bands, spin-polarised): 6.9 min on 8 vCPUs (Intel Xeon).", "Together these used 59 vCPU-minutes."]}}